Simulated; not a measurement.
{"material": "amorphous B₀.₆Ta₀.₄O₁.₉ on 4H-SiC", "family": "amorphous insulators on GaN and silicon carbide", "design": {"channel": "4H-SiC", "host": "B", "guest": "Ta", "share": 0.4, "nitrogen": 0}, "what": "one periodic stack of amorphous B₀.₆Ta₀.₄O₁.₉ and 4H-SiC(0001), with two interfaces", "formula": "Ta15B23C120H24O84Si120", "method": "Quenched from the melt with the learned potential PET-MAD, and partly relaxed in r²SCAN with the channel's inner planes held. The barriers use this stack's line-up, HSE06 edges for the channel, and dielectric-dependent PBE0 edges for the vibrating glass. The channel is two mirrored halves, whose backs are capped with hydrogen and face each other across a gap.", "check_against_measurements": {"summary": "Barriers for holes were compared with 18 photoemission values from three groups, mostly of simple oxides on GaN. A change of insulator within one group's values was 0.63 eV off, against 1.03 eV for predicting no change, but among the metal oxides alone it was hardly better than predicting no change. Barriers for electrons failed the same check (1.6 eV off, no better than no change), and oxynitrides, the interface's own dipole and the other properties are unchecked.", "properties": {"barrier for holes": {"bar": "missed, with an error in a change of 0.63 eV, where 0.5 was allowed and predicting no change gives 1.03", "least_change_taken_as_resolved": "0.65 eV"}}, "failed": {"barrier for electrons": "an error in a change of 1.63 eV, against a bar of 0.50 and 1.60 for predicting no change"}}, "caveats": ["The hybrid's gaps of these glasses can miss those of real films by about 2 eV either way. Silica's is 9.9 eV against a measured 8.9 (Afanas'ev and Stesmans, 2000), and MgO's barriers on GaN are 2.3 eV for holes and 0.1 for electrons, against a measured 1.2 and 2.8 (Supardan and colleagues, 2019)."], "caution": "Some of these results are doubtful; see the notes after them.", "quench_ps": 13.8, "barriers_ev": {"electrons": 0.92, "holes": 2.716}, "r2scan_gap_at_one_k_point_ev": 2.759, "largest_force_left_ev_angstrom": 0.091, "structure_from_learned_potential": {"lattice_angstrom": [[9.228, 5.328, 0.0], [-9.228, 5.328, 0.0], [0.0, 0.0, 48.441]], "sites_fractional": [["Si", 0.9992, 0.5059, 0.5643], ["Si", 0.1702, 0.8349, 0.5656], ["Si", 0.9993, 0.0049, 0.5669], ["Si", 0.1664, 0.3332, 0.5648], ["Si", 0.3287, 0.6641, 0.5666], ["Si", 0.3339, 0.1655, 0.5657], ["Si", 0.5027, 0.4998, 0.5659], ["Si", 0.6655, 0.8364, 0.5652], ["Si", 0.4987, 0.0007, 0.5661], ["Si", 0.6651, 0.3344, 0.5662], ["Si", 0.8333, 0.6771, 0.5679], ["Si", 0.8356, 0.1728, 0.5657], ["C", 0.1673, 0.6687, 0.5519], ["C", 0.3339, 0.001, 0.5522], ["C", 0.1672, 0.1665, 0.5529], ["C", 0.3349, 0.501, 0.5536], ["C", 0.4965, 0.8324, 0.5536], ["C", 0.4988, 0.3324, 0.5524], ["C", 0.6662, 0.6694, 0.5529], ["C", 0.8335, 0.0037, 0.5527], ["C", 0.6665, 0.168, 0.5534], ["C", 0.8307, 0.5052, 0.5539], ["C", 0.0024, 0.838, 0.554], ["C", 0.0013, 0.3384, 0.5522], ["Si", 0.1671, 0.6672, 0.5135], ["Si", 0.3334, 0.0002, 0.5137], ["Si", 0.1666, 0.166, 0.5139], ["Si", 0.3338, 0.5004, 0.5141], ["Si", 0.499, 0.8329, 0.5142], ["Si", 0.4996, 0.3329, 0.5138], ["Si", 0.6668, 0.667, 0.514], ["Si", 0.8335, 0.0007, 0.5139], ["Si", 0.6664, 0.1667, 0.5141], ["Si", 0.8324, 0.5013, 0.5143], ["Si", 0.0003, 0.8342, 0.5145], ["Si", 0.0002, 0.3342, 0.5136], ["C", 0.1667, 0.5, 0.5009], ["C", 0.3333, 0.8333, 0.5009], ["C", 0.1667, 1.0, 0.5009], ["C", 0.3333, 0.3333, 0.5009], ["C", 0.5, 0.6667, 0.5009], ["C", 0.5, 0.1667, 0.5009], ["C", 0.6667, 0.5, 0.5009], ["C", 0.8333, 0.8333, 0.5009], ["C", 0.6667, 1.0, 0.5009], ["C", 0.8333, 0.3333, 0.5009], ["C", 0.0, 0.6667, 0.5009], ["C", 0.0, 0.1667, 0.5009], ["Si", 0.1667, 0.5, 0.4618], ["Si", 0.3333, 0.8333, 0.4618], ["Si", 0.1667, 1.0, 0.4618], ["Si", 0.3333, 0.3333, 0.4618], ["Si", 0.5, 0.6667, 0.4618], ["Si", 0.5, 0.1667, 0.4618], ["Si", 0.6667, 0.5, 0.4618], ["Si", 0.8333, 0.8333, 0.4618], ["Si", 0.6667, 1.0, 0.4618], ["Si", 0.8333, 0.3333, 0.4618], ["Si", 0.0, 0.6667, 0.4618], ["Si", 0.0, 0.1667, 0.4618], ["C", 0.1667, 0.6667, 0.4488], ["C", 0.3333, 0.0, 0.4488], ["C", 0.1667, 0.1667, 0.4488], ["C", 0.3333, 0.5, 0.4488], ["C", 0.5, 0.8333, 0.4488], ["C", 0.5, 0.3333, 0.4488], ["C", 0.6667, 0.6667, 0.4488], ["C", 0.8333, 0.0, 0.4488], ["C", 0.6667, 0.1667, 0.4488], ["C", 0.8333, 0.5, 0.4488], ["C", 0.0, 0.8333, 0.4488], ["C", 0.0, 0.3333, 0.4488], ["Si", 0.1667, 0.6667, 0.4098], ["Si", 0.3333, 0.0, 0.4098], ["Si", 0.1667, 0.1667, 0.4098], ["Si", 0.3333, 0.5, 0.4098], ["Si", 0.5, 0.8333, 0.4098], ["Si", 0.5, 0.3333, 0.4098], ["Si", 0.6667, 0.6667, 0.4098], ["Si", 0.8333, 0.0, 0.4098], ["Si", 0.6667, 0.1667, 0.4098], ["Si", 0.8333, 0.5, 0.4098], ["Si", 0.0, 0.8333, 0.4098], ["Si", 0.0, 0.3333, 0.4098], ["C", 1.0, 0.5, 0.3969], ["C", 0.1667, 0.8333, 0.3969], ["C", 0.0, 0.0, 0.3969], ["C", 0.1667, 0.3333, 0.3969], ["C", 0.3333, 0.6667, 0.3969], ["C", 0.3333, 0.1667, 0.3969], ["C", 0.5, 0.5, 0.3969], ["C", 0.6667, 0.8333, 0.3969], ["C", 0.5, 1.0, 0.3969], ["C", 0.6667, 0.3333, 0.3969], ["C", 0.8333, 0.6667, 0.3969], ["C", 0.8333, 0.1667, 0.3969], ["Si", 1.0, 0.5, 0.3578], ["Si", 0.1667, 0.8333, 0.3578], ["Si", 0.0, 0.0, 0.3578], ["Si", 0.1667, 0.3333, 0.3578], ["Si", 0.3333, 0.6667, 0.3578], ["Si", 0.3333, 0.1667, 0.3578], ["Si", 0.5, 0.5, 0.3578], ["Si", 0.6667, 0.8333, 0.3578], ["Si", 0.5, 1.0, 0.3578], ["Si", 0.6667, 0.3333, 0.3578], ["Si", 0.8333, 0.6667, 0.3578], ["Si", 0.8333, 0.1667, 0.3578], ["C", 0.1667, 0.6667, 0.3448], ["C", 0.3333, 0.0, 0.3448], ["C", 0.1667, 0.1667, 0.3448], ["C", 0.3333, 0.5, 0.3448], ["C", 0.5, 0.8333, 0.3448], ["C", 0.5, 0.3333, 0.3448], ["C", 0.6667, 0.6667, 0.3448], ["C", 0.8333, 0.0, 0.3448], ["C", 0.6667, 0.1667, 0.3448], ["C", 0.8333, 0.5, 0.3448], ["C", 0.0, 0.8333, 0.3448], ["C", 0.0, 0.3333, 0.3448], ["H", 0.1667, 0.6667, 0.3227], ["H", 0.3333, 0.0, 0.3227], ["H", 0.1667, 0.1667, 0.3227], ["H", 0.3333, 0.5, 0.3227], ["H", 0.5, 0.8333, 0.3227], ["H", 0.5, 0.3333, 0.3227], ["H", 0.6667, 0.6667, 0.3227], ["H", 0.8333, 0.0, 0.3227], ["H", 0.6667, 0.1667, 0.3227], ["H", 0.8333, 0.5, 0.3227], ["H", 0.0, 0.8333, 0.3227], ["H", 0.0, 0.3333, 0.3227], ["Si", 0.9986, 0.4972, 0.0007], ["Si", 0.1672, 0.8308, 0.0009], ["Si", 0.9995, 0.9984, 0.0008], ["Si", 0.1682, 0.3349, 0.0004], ["Si", 0.3283, 0.6679, 0.0015], ["Si", 0.3317, 0.169, 0.9993], ["Si", 0.4972, 0.4995, 0.9995], ["Si", 0.6637, 0.8366, 0.0011], ["Si", 0.5043, 0.9987, 0.9995], ["Si", 0.664, 0.3354, 0.9988], ["Si", 0.8361, 0.6748, 0.0002], ["Si", 0.8385, 0.1758, 0.9994], ["C", 0.162, 0.6641, 0.0142], ["C", 0.3361, 0.0015, 0.0114], ["C", 0.1652, 0.1663, 0.0131], ["C", 0.3331, 0.5028, 0.0131], ["C", 0.4971, 0.8329, 0.0141], ["C", 0.4994, 0.3338, 0.0128], ["C", 0.6658, 0.6688, 0.0123], ["C", 0.8335, 0.0044, 0.0124], ["C", 0.6678, 0.1697, 0.0119], ["C", 0.8318, 0.5024, 0.0117], ["C", 0.0032, 0.8351, 0.014], ["C", 0.0023, 0.3349, 0.0138], ["Si", 0.1655, 0.6658, 0.0526], ["Si", 0.3342, 0.0007, 0.0514], ["Si", 0.1664, 0.1665, 0.0519], ["Si", 0.3334, 0.5005, 0.052], ["Si", 0.4994, 0.8332, 0.0525], ["Si", 0.5001, 0.3333, 0.0517], ["Si", 0.6662, 0.6667, 0.0517], ["Si", 0.8336, 0.0014, 0.0518], ["Si", 0.6667, 0.1673, 0.0515], ["Si", 0.8327, 0.5004, 0.0515], ["Si", 0.0008, 0.8335, 0.0524], ["Si", 0.0006, 0.3334, 0.0523], ["C", 0.1667, 0.5, 0.0649], ["C", 0.3333, 0.8333, 0.0649], ["C", 0.1667, 1.0, 0.0649], ["C", 0.3333, 0.3333, 0.0649], ["C", 0.5, 0.6667, 0.0649], ["C", 0.5, 0.1667, 0.0649], ["C", 0.6667, 0.5, 0.0649], ["C", 0.8333, 0.8333, 0.0649], ["C", 0.6667, 1.0, 0.0649], ["C", 0.8333, 0.3333, 0.0649], ["C", 0.0, 0.6667, 0.0649], ["C", 0.0, 0.1667, 0.0649], ["Si", 0.1667, 0.5, 0.104], ["Si", 0.3333, 0.8333, 0.104], ["Si", 0.1667, 1.0, 0.104], ["Si", 0.3333, 0.3333, 0.104], ["Si", 0.5, 0.6667, 0.104], ["Si", 0.5, 0.1667, 0.104], ["Si", 0.6667, 0.5, 0.104], ["Si", 0.8333, 0.8333, 0.104], ["Si", 0.6667, 1.0, 0.104], ["Si", 0.8333, 0.3333, 0.104], ["Si", 0.0, 0.6667, 0.104], ["Si", 0.0, 0.1667, 0.104], ["C", 0.1667, 0.6667, 0.117], ["C", 0.3333, 0.0, 0.117], ["C", 0.1667, 0.1667, 0.117], ["C", 0.3333, 0.5, 0.117], ["C", 0.5, 0.8333, 0.117], ["C", 0.5, 0.3333, 0.117], ["C", 0.6667, 0.6667, 0.117], ["C", 0.8333, 0.0, 0.117], ["C", 0.6667, 0.1667, 0.117], ["C", 0.8333, 0.5, 0.117], ["C", 0.0, 0.8333, 0.117], ["C", 0.0, 0.3333, 0.117], ["Si", 0.1667, 0.6667, 0.1559], ["Si", 0.3333, 0.0, 0.1559], ["Si", 0.1667, 0.1667, 0.1559], ["Si", 0.3333, 0.5, 0.1559], ["Si", 0.5, 0.8333, 0.1559], ["Si", 0.5, 0.3333, 0.1559], ["Si", 0.6667, 0.6667, 0.1559], ["Si", 0.8333, 0.0, 0.1559], ["Si", 0.6667, 0.1667, 0.1559], ["Si", 0.8333, 0.5, 0.1559], ["Si", 0.0, 0.8333, 0.1559], ["Si", 0.0, 0.3333, 0.1559], ["C", 1.0, 0.5, 0.1688], ["C", 0.1667, 0.8333, 0.1688], ["C", 0.0, 0.0, 0.1688], ["C", 0.1667, 0.3333, 0.1688], ["C", 0.3333, 0.6667, 0.1688], ["C", 0.3333, 0.1667, 0.1688], ["C", 0.5, 0.5, 0.1688], ["C", 0.6667, 0.8333, 0.1688], ["C", 0.5, 1.0, 0.1688], ["C", 0.6667, 0.3333, 0.1688], ["C", 0.8333, 0.6667, 0.1688], ["C", 0.8333, 0.1667, 0.1688], ["Si", 1.0, 0.5, 0.2079], ["Si", 0.1667, 0.8333, 0.2079], ["Si", 0.0, 0.0, 0.2079], ["Si", 0.1667, 0.3333, 0.2079], ["Si", 0.3333, 0.6667, 0.2079], ["Si", 0.3333, 0.1667, 0.2079], ["Si", 0.5, 0.5, 0.2079], ["Si", 0.6667, 0.8333, 0.2079], ["Si", 0.5, 1.0, 0.2079], ["Si", 0.6667, 0.3333, 0.2079], ["Si", 0.8333, 0.6667, 0.2079], ["Si", 0.8333, 0.1667, 0.2079], ["C", 0.1667, 0.6667, 0.2209], ["C", 0.3333, 0.0, 0.2209], ["C", 0.1667, 0.1667, 0.2209], ["C", 0.3333, 0.5, 0.2209], ["C", 0.5, 0.8333, 0.2209], ["C", 0.5, 0.3333, 0.2209], ["C", 0.6667, 0.6667, 0.2209], ["C", 0.8333, 0.0, 0.2209], ["C", 0.6667, 0.1667, 0.2209], ["C", 0.8333, 0.5, 0.2209], ["C", 0.0, 0.8333, 0.2209], ["C", 0.0, 0.3333, 0.2209], ["H", 0.1667, 0.6667, 0.243], ["H", 0.3333, 0.0, 0.243], ["H", 0.1667, 0.1667, 0.243], ["H", 0.3333, 0.5, 0.243], ["H", 0.5, 0.8333, 0.243], ["H", 0.5, 0.3333, 0.243], ["H", 0.6667, 0.6667, 0.243], ["H", 0.8333, 0.0, 0.243], ["H", 0.6667, 0.1667, 0.243], ["H", 0.8333, 0.5, 0.243], ["H", 0.0, 0.8333, 0.243], ["H", 0.0, 0.3333, 0.243], ["O", 0.4649, 0.4693, 0.7978], ["O", 0.8365, 0.5739, 0.699], ["B", 0.5449, 0.1553, 0.8733], ["B", 0.0449, 0.8045, 0.6504], ["O", 0.8668, 0.3562, 0.9258], ["O", 0.3352, 0.8225, 0.6455], ["O", 0.9868, 0.0102, 0.8905], ["O", 0.6255, 0.2091, 0.8962], ["O", 0.3967, 0.9636, 0.6874], ["B", 0.8605, 0.6189, 0.8937], ["O", 0.1647, 0.9364, 0.6458], ["O", 0.9818, 0.3406, 0.7906], ["O", 0.2437, 0.7429, 0.9263], ["O", 0.04, 0.6201, 0.7951], ["O", 0.8473, 0.7087, 0.9669], ["Ta", 0.9948, 0.4134, 0.8826], ["O", 0.9893, 0.4747, 0.9668], ["O", 0.9856, 0.0155, 0.6009], ["Ta", 0.3684, 0.676, 0.9102], ["O", 0.0019, 0.7689, 0.7643], ["B", 0.2391, 0.7464, 0.9539], ["O", 0.4755, 0.1688, 0.6457], ["B", 0.2746, 0.6698, 0.7586], ["O", 0.8688, 0.8449, 0.9272], ["O", 0.5212, 0.9796, 0.9658], ["O", 0.6725, 0.8453, 0.5989], ["Ta", 0.1443, 0.6045, 0.6258], ["O", 0.4777, 0.4793, 0.9667], ["O", 0.4554, 0.7362, 0.8752], ["O", 0.0061, 0.5299, 0.5979], ["O", 0.3542, 0.6758, 0.7363], ["O", 0.2887, 0.2927, 0.7686], ["O", 0.3732, 0.5152, 0.9216], ["Ta", 0.8073, 0.853, 0.6253], ["O", 0.4456, 0.4282, 0.8457], ["Ta", 0.1218, 0.5109, 0.8104], ["O", 0.9322, 0.2895, 0.6935], ["Ta", 0.4411, 0.1551, 0.695], ["B", 0.925, 0.8746, 0.9014], ["O", 0.0348, 0.801, 0.7156], ["B", 0.0467, 0.1511, 0.8999], ["O", 0.4842, 0.9983, 0.5997], ["Ta", 0.5382, 0.3672, 0.6264], ["O", 0.1546, 0.3139, 0.5981], ["O", 0.2168, 0.7596, 0.7606], ["O", 0.9142, 0.7599, 0.8861], ["B", 0.3818, 0.4515, 0.82], ["O", 0.1911, 0.8361, 0.5993], ["B", 0.7081, 0.902, 0.7073], ["O", 0.5477, 0.2652, 0.855], ["O", 0.8527, 0.2122, 0.9656], ["O", 0.1722, 0.8107, 0.9672], ["B", 0.0466, 0.8598, 0.7417], ["O", 0.855, 0.3113, 0.748], ["O", 0.6531, 0.8496, 0.9676], ["B", 0.451, 0.4694, 0.7226], ["B", 0.9589, 0.2946, 0.7641], ["B", 0.9712, 0.6562, 0.7116], ["O", 0.0523, 0.6787, 0.6496], ["B", 0.4967, 0.3464, 0.8498], ["O", 0.2598, 0.4492, 0.8244], ["Ta", 0.7122, 0.6472, 0.6788], ["O", 0.3097, 0.6825, 0.9678], ["O", 0.3006, 0.6446, 0.6004], ["O", 0.3406, 0.1538, 0.6], ["O", 0.2474, 0.7002, 0.8319], ["O", 0.6713, 0.4851, 0.6522], ["B", 0.5688, 0.8923, 0.9534], ["B", 0.9066, 0.3458, 0.9526], ["B", 0.0861, 0.7157, 0.7739], ["O", 0.5158, 0.4878, 0.5993], ["O", 0.1305, 0.2002, 0.6508], ["Ta", 0.1749, 0.1998, 0.7355], ["O", 0.1784, 0.5432, 0.8913], ["O", 0.666, 0.3383, 0.9643], ["O", 0.3239, 0.1838, 0.9661], ["O", 0.1693, 0.212, 0.916], ["O", 0.8342, 0.7139, 0.6009], ["Ta", 0.4257, 0.8372, 0.8458], ["O", 0.5481, 0.5308, 0.7009], ["O", 0.0432, 0.1461, 0.7037], ["O", 0.3777, 0.3648, 0.6445], ["O", 0.0046, 0.4138, 0.8449], ["O", 0.911, 0.7906, 0.6555], ["O", 0.7845, 0.0487, 0.7043], ["O", 0.988, 0.234, 0.8915], ["O", 0.5711, 0.8493, 0.717], ["Ta", 0.8478, 0.3769, 0.7129], ["O", 0.5023, 0.4946, 0.7493], ["Ta", 0.0064, 0.2155, 0.6251], ["O", 0.5564, 0.8752, 0.821], ["B", 0.3657, 0.8377, 0.6733], ["O", 0.466, 0.0197, 0.8644], ["O", 0.9842, 0.9718, 0.9674], ["B", 0.9008, 0.8415, 0.9539], ["O", 0.3018, 0.1926, 0.6797], ["O", 0.0301, 0.2352, 0.7519], ["O", 0.3085, 0.3812, 0.7172], ["O", 0.0717, 0.4179, 0.6397], ["O", 0.364, 0.1573, 0.7278], ["B", 0.9244, 0.1542, 0.6999], ["B", 0.4284, 0.7526, 0.714], ["O", 0.3625, 0.7285, 0.6883], ["Ta", 0.6651, 0.3549, 0.9251], ["O", 0.6552, 0.3342, 0.5998], ["B", 0.4142, 0.4189, 0.7712], ["O", 0.7616, 0.8121, 0.7018], ["O", 0.5284, 0.8398, 0.9276], ["O", 0.6536, 0.7288, 0.6502], ["O", 0.1795, 0.3358, 0.9669], ["O", 0.8569, 0.1943, 0.5989], ["O", 0.9063, 0.5338, 0.8818], ["O", 0.2505, 0.5714, 0.7787], ["O", 0.6471, 0.2787, 0.7022], ["O", 0.4772, 0.3162, 0.9213], ["B", 0.2687, 0.2547, 0.6585], ["O", 0.0932, 0.0008, 0.7454], ["Ta", 0.3412, 0.9985, 0.6242], ["Ta", 0.321, 0.3311, 0.9418], ["O", 0.0194, 0.5653, 0.7202], ["O", 0.8545, 0.0335, 0.642], ["O", 0.7514, 0.5482, 0.9136]]}, "structure_after_r2scan": {"lattice_angstrom": [[9.228, 5.328, 0.0], [-9.228, 5.328, 0.0], [0.0, 0.0, 48.441]], "sites_fractional": [["Si", 0.9971, 0.5016, 0.5636], ["Si", 0.1705, 0.8349, 0.5654], ["Si", 0.9987, 0.0015, 0.5662], ["Si", 0.1655, 0.3298, 0.5649], ["Si", 0.3268, 0.6607, 0.5667], ["Si", 0.3351, 0.1646, 0.566], ["Si", 0.5021, 0.4971, 0.5659], ["Si", 0.6648, 0.8331, 0.5649], ["Si", 0.4986, 0.9986, 0.5656], ["Si", 0.6646, 0.3318, 0.5658], ["Si", 0.8334, 0.6733, 0.5668], ["Si", 0.8341, 0.1692, 0.5654], ["C", 0.1659, 0.6665, 0.5522], ["C", 0.3343, 0.0002, 0.552], ["C", 0.1673, 0.1643, 0.553], ["C", 0.334, 0.4985, 0.5538], ["C", 0.4956, 0.8295, 0.5538], ["C", 0.4989, 0.331, 0.5523], ["C", 0.6655, 0.6666, 0.5527], ["C", 0.8325, 0.0008, 0.5526], ["C", 0.6663, 0.1659, 0.5532], ["C", 0.8301, 0.5023, 0.5534], ["C", 0.0022, 0.8357, 0.5536], ["C", 0.0004, 0.3354, 0.5522], ["Si", 0.167, 0.6669, 0.5135], ["Si", 0.3335, 0.0003, 0.5136], ["Si", 0.1669, 0.1657, 0.5139], ["Si", 0.3337, 0.4999, 0.5142], ["Si", 0.4986, 0.8321, 0.5142], ["Si", 0.4995, 0.3325, 0.5138], ["Si", 0.6665, 0.6664, 0.5139], ["Si", 0.8333, 0.0002, 0.5138], ["Si", 0.6664, 0.1664, 0.514], ["Si", 0.8321, 0.5007, 0.514], ["Si", 0.0004, 0.834, 0.5142], ["Si", 0.0, 0.3336, 0.5135], ["C", 0.1667, 0.5, 0.5009], ["C", 0.3333, 0.8333, 0.5009], ["C", 0.1667, 1.0, 0.5009], ["C", 0.3333, 0.3333, 0.5009], ["C", 0.5, 0.6667, 0.5009], ["C", 0.5, 0.1667, 0.5009], ["C", 0.6667, 0.5, 0.5009], ["C", 0.8333, 0.8333, 0.5009], ["C", 0.6667, 1.0, 0.5009], ["C", 0.8333, 0.3333, 0.5009], ["C", 0.0, 0.6667, 0.5009], ["C", 0.0, 0.1667, 0.5009], ["Si", 0.1667, 0.5, 0.4618], ["Si", 0.3333, 0.8333, 0.4618], ["Si", 0.1667, 1.0, 0.4618], ["Si", 0.3333, 0.3333, 0.4618], ["Si", 0.5, 0.6667, 0.4618], ["Si", 0.5, 0.1667, 0.4618], ["Si", 0.6667, 0.5, 0.4618], ["Si", 0.8333, 0.8333, 0.4618], ["Si", 0.6667, 1.0, 0.4618], ["Si", 0.8333, 0.3333, 0.4618], ["Si", 0.0, 0.6667, 0.4618], ["Si", 0.0, 0.1667, 0.4618], ["C", 0.1667, 0.6667, 0.4488], ["C", 0.3333, 0.0, 0.4488], ["C", 0.1667, 0.1667, 0.4488], ["C", 0.3333, 0.5, 0.4488], ["C", 0.5, 0.8333, 0.4488], ["C", 0.5, 0.3333, 0.4488], ["C", 0.6667, 0.6667, 0.4488], ["C", 0.8333, 0.0, 0.4488], ["C", 0.6667, 0.1667, 0.4488], ["C", 0.8333, 0.5, 0.4488], ["C", 0.0, 0.8333, 0.4488], ["C", 0.0, 0.3333, 0.4488], ["Si", 0.1667, 0.6667, 0.4098], ["Si", 0.3333, 0.0, 0.4098], ["Si", 0.1667, 0.1667, 0.4098], ["Si", 0.3333, 0.5, 0.4098], ["Si", 0.5, 0.8333, 0.4098], ["Si", 0.5, 0.3333, 0.4098], ["Si", 0.6667, 0.6667, 0.4098], ["Si", 0.8333, 0.0, 0.4098], ["Si", 0.6667, 0.1667, 0.4098], ["Si", 0.8333, 0.5, 0.4098], ["Si", 0.0, 0.8333, 0.4098], ["Si", 0.0, 0.3333, 0.4098], ["C", 1.0, 0.5, 0.3969], ["C", 0.1667, 0.8333, 0.3969], ["C", 0.0, 0.0, 0.3969], ["C", 0.1667, 0.3333, 0.3969], ["C", 0.3333, 0.6667, 0.3969], ["C", 0.3333, 0.1667, 0.3969], ["C", 0.5, 0.5, 0.3969], ["C", 0.6667, 0.8333, 0.3969], ["C", 0.5, 1.0, 0.3969], ["C", 0.6667, 0.3333, 0.3969], ["C", 0.8333, 0.6667, 0.3969], ["C", 0.8333, 0.1667, 0.3969], ["Si", 1.0, 0.5, 0.3578], ["Si", 0.1667, 0.8333, 0.3578], ["Si", 0.0, 0.0, 0.3578], ["Si", 0.1667, 0.3333, 0.3578], ["Si", 0.3333, 0.6667, 0.3578], ["Si", 0.3333, 0.1667, 0.3578], ["Si", 0.5, 0.5, 0.3578], ["Si", 0.6667, 0.8333, 0.3578], ["Si", 0.5, 1.0, 0.3578], ["Si", 0.6667, 0.3333, 0.3578], ["Si", 0.8333, 0.6667, 0.3578], ["Si", 0.8333, 0.1667, 0.3578], ["C", 0.1667, 0.6667, 0.3448], ["C", 0.3333, 0.0, 0.3448], ["C", 0.1667, 0.1667, 0.3448], ["C", 0.3333, 0.5, 0.3448], ["C", 0.5, 0.8333, 0.3448], ["C", 0.5, 0.3333, 0.3448], ["C", 0.6667, 0.6667, 0.3448], ["C", 0.8333, 0.0, 0.3448], ["C", 0.6667, 0.1667, 0.3448], ["C", 0.8333, 0.5, 0.3448], ["C", 0.0, 0.8333, 0.3448], ["C", 0.0, 0.3333, 0.3448], ["H", 0.1667, 0.6667, 0.3227], ["H", 0.3333, 0.0, 0.3227], ["H", 0.1667, 0.1667, 0.3227], ["H", 0.3333, 0.5, 0.3227], ["H", 0.5, 0.8333, 0.3227], ["H", 0.5, 0.3333, 0.3227], ["H", 0.6667, 0.6667, 0.3227], ["H", 0.8333, 0.0, 0.3227], ["H", 0.6667, 0.1667, 0.3227], ["H", 0.8333, 0.5, 0.3227], ["H", 0.0, 0.8333, 0.3227], ["H", 0.0, 0.3333, 0.3227], ["Si", 0.9988, 0.4953, 0.0006], ["Si", 0.1673, 0.8293, 0.0007], ["Si", 0.9992, 0.9962, 0.0006], ["Si", 0.1689, 0.3331, 0.0002], ["Si", 0.3289, 0.6663, 0.0012], ["Si", 0.3325, 0.1668, 0.9995], ["Si", 0.4985, 0.4979, 0.9998], ["Si", 0.6642, 0.8348, 0.0011], ["Si", 0.5048, 0.9975, 0.9995], ["Si", 0.6648, 0.3333, 0.999], ["Si", 0.8359, 0.6726, 0.0001], ["Si", 0.8388, 0.173, 0.9997], ["C", 0.1626, 0.6625, 0.014], ["C", 0.3362, 0.9998, 0.0113], ["C", 0.1653, 0.1644, 0.0128], ["C", 0.3337, 0.5015, 0.0129], ["C", 0.4974, 0.8312, 0.014], ["C", 0.5002, 0.3319, 0.0129], ["C", 0.6662, 0.6673, 0.0124], ["C", 0.8339, 0.0024, 0.0124], ["C", 0.6683, 0.168, 0.0119], ["C", 0.8325, 0.5011, 0.0115], ["C", 0.0034, 0.8334, 0.0138], ["C", 0.0032, 0.3333, 0.0138], ["Si", 0.1654, 0.6653, 0.0524], ["Si", 0.3342, 0.0003, 0.0514], ["Si", 0.1662, 0.1661, 0.0518], ["Si", 0.3333, 0.5004, 0.0519], ["Si", 0.4993, 0.8327, 0.0524], ["Si", 0.5002, 0.3328, 0.0518], ["Si", 0.6661, 0.6664, 0.0517], ["Si", 0.8336, 0.0011, 0.0518], ["Si", 0.6667, 0.1668, 0.0515], ["Si", 0.8329, 0.5003, 0.0515], ["Si", 0.0009, 0.8332, 0.0523], ["Si", 0.0009, 0.3331, 0.0522], ["C", 0.1667, 0.5, 0.0649], ["C", 0.3333, 0.8333, 0.0649], ["C", 0.1667, 1.0, 0.0649], ["C", 0.3333, 0.3333, 0.0649], ["C", 0.5, 0.6667, 0.0649], ["C", 0.5, 0.1667, 0.0649], ["C", 0.6667, 0.5, 0.0649], ["C", 0.8333, 0.8333, 0.0649], ["C", 0.6667, 1.0, 0.0649], ["C", 0.8333, 0.3333, 0.0649], ["C", 0.0, 0.6667, 0.0649], ["C", 0.0, 0.1667, 0.0649], ["Si", 0.1667, 0.5, 0.104], ["Si", 0.3333, 0.8333, 0.104], ["Si", 0.1667, 1.0, 0.104], ["Si", 0.3333, 0.3333, 0.104], ["Si", 0.5, 0.6667, 0.104], ["Si", 0.5, 0.1667, 0.104], ["Si", 0.6667, 0.5, 0.104], ["Si", 0.8333, 0.8333, 0.104], ["Si", 0.6667, 1.0, 0.104], ["Si", 0.8333, 0.3333, 0.104], ["Si", 0.0, 0.6667, 0.104], ["Si", 0.0, 0.1667, 0.104], ["C", 0.1667, 0.6667, 0.117], ["C", 0.3333, 0.0, 0.117], ["C", 0.1667, 0.1667, 0.117], ["C", 0.3333, 0.5, 0.117], ["C", 0.5, 0.8333, 0.117], ["C", 0.5, 0.3333, 0.117], ["C", 0.6667, 0.6667, 0.117], ["C", 0.8333, 0.0, 0.117], ["C", 0.6667, 0.1667, 0.117], ["C", 0.8333, 0.5, 0.117], ["C", 0.0, 0.8333, 0.117], ["C", 0.0, 0.3333, 0.117], ["Si", 0.1667, 0.6667, 0.1559], ["Si", 0.3333, 0.0, 0.1559], ["Si", 0.1667, 0.1667, 0.1559], ["Si", 0.3333, 0.5, 0.1559], ["Si", 0.5, 0.8333, 0.1559], ["Si", 0.5, 0.3333, 0.1559], ["Si", 0.6667, 0.6667, 0.1559], ["Si", 0.8333, 0.0, 0.1559], ["Si", 0.6667, 0.1667, 0.1559], ["Si", 0.8333, 0.5, 0.1559], ["Si", 0.0, 0.8333, 0.1559], ["Si", 0.0, 0.3333, 0.1559], ["C", 1.0, 0.5, 0.1688], ["C", 0.1667, 0.8333, 0.1688], ["C", 0.0, 0.0, 0.1688], ["C", 0.1667, 0.3333, 0.1688], ["C", 0.3333, 0.6667, 0.1688], ["C", 0.3333, 0.1667, 0.1688], ["C", 0.5, 0.5, 0.1688], ["C", 0.6667, 0.8333, 0.1688], ["C", 0.5, 1.0, 0.1688], ["C", 0.6667, 0.3333, 0.1688], ["C", 0.8333, 0.6667, 0.1688], ["C", 0.8333, 0.1667, 0.1688], ["Si", 1.0, 0.5, 0.2079], ["Si", 0.1667, 0.8333, 0.2079], ["Si", 0.0, 0.0, 0.2079], ["Si", 0.1667, 0.3333, 0.2079], ["Si", 0.3333, 0.6667, 0.2079], ["Si", 0.3333, 0.1667, 0.2079], ["Si", 0.5, 0.5, 0.2079], ["Si", 0.6667, 0.8333, 0.2079], ["Si", 0.5, 1.0, 0.2079], ["Si", 0.6667, 0.3333, 0.2079], ["Si", 0.8333, 0.6667, 0.2079], ["Si", 0.8333, 0.1667, 0.2079], ["C", 0.1667, 0.6667, 0.2209], ["C", 0.3333, 0.0, 0.2209], ["C", 0.1667, 0.1667, 0.2209], ["C", 0.3333, 0.5, 0.2209], ["C", 0.5, 0.8333, 0.2209], ["C", 0.5, 0.3333, 0.2209], ["C", 0.6667, 0.6667, 0.2209], ["C", 0.8333, 0.0, 0.2209], ["C", 0.6667, 0.1667, 0.2209], ["C", 0.8333, 0.5, 0.2209], ["C", 0.0, 0.8333, 0.2209], ["C", 0.0, 0.3333, 0.2209], ["H", 0.1667, 0.6667, 0.243], ["H", 0.3333, 0.0, 0.243], ["H", 0.1667, 0.1667, 0.243], ["H", 0.3333, 0.5, 0.243], ["H", 0.5, 0.8333, 0.243], ["H", 0.5, 0.3333, 0.243], ["H", 0.6667, 0.6667, 0.243], ["H", 0.8333, 0.0, 0.243], ["H", 0.6667, 0.1667, 0.243], ["H", 0.8333, 0.5, 0.243], ["H", 0.0, 0.8333, 0.243], ["H", 0.0, 0.3333, 0.243], ["O", 0.4741, 0.4795, 0.7969], ["O", 0.8463, 0.5691, 0.6989], ["B", 0.5489, 0.151, 0.8731], ["B", 0.0509, 0.7938, 0.6502], ["O", 0.8706, 0.3473, 0.9258], ["O", 0.3717, 0.8527, 0.6481], ["O", 0.0104, 0.0027, 0.8907], ["O", 0.6315, 0.2045, 0.8958], ["O", 0.4072, 0.9666, 0.6922], ["B", 0.8717, 0.6092, 0.8942], ["O", 0.1672, 0.9269, 0.6463], ["O", 0.9823, 0.3342, 0.7923], ["O", 0.2414, 0.7387, 0.9259], ["O", 0.0366, 0.6117, 0.7976], ["O", 0.846, 0.705, 0.9667], ["Ta", 0.9949, 0.3957, 0.8843], ["O", 0.9903, 0.4706, 0.9666], ["O", 0.9853, 0.0084, 0.6006], ["Ta", 0.3692, 0.6708, 0.9116], ["O", 0.0069, 0.7785, 0.77], ["B", 0.2376, 0.7438, 0.9537], ["O", 0.4736, 0.1632, 0.6465], ["B", 0.2704, 0.6712, 0.7602], ["O", 0.8746, 0.84, 0.9266], ["O", 0.5227, 0.9792, 0.9657], ["O", 0.6724, 0.837, 0.5987], ["Ta", 0.1307, 0.575, 0.6252], ["O", 0.4823, 0.4765, 0.9669], ["O", 0.4492, 0.7248, 0.8762], ["O", 0.9956, 0.5165, 0.5978], ["O", 0.3417, 0.6827, 0.7363], ["O", 0.2945, 0.2986, 0.7687], ["O", 0.3833, 0.5143, 0.9223], ["Ta", 0.8048, 0.8377, 0.6246], ["O", 0.466, 0.4417, 0.8447], ["Ta", 0.1237, 0.5049, 0.8121], ["O", 0.9191, 0.2776, 0.6958], ["Ta", 0.4389, 0.1547, 0.6967], ["B", 0.9416, 0.8675, 0.9017], ["O", 0.0248, 0.7914, 0.7208], ["B", 0.0575, 0.1421, 0.9001], ["O", 0.486, 0.9951, 0.5992], ["Ta", 0.5319, 0.3554, 0.6257], ["O", 0.151, 0.3093, 0.5981], ["O", 0.2169, 0.7638, 0.7645], ["O", 0.936, 0.7525, 0.8874], ["B", 0.395, 0.4601, 0.8196], ["O", 0.1939, 0.8413, 0.599], ["B", 0.7139, 0.8852, 0.7095], ["O", 0.5419, 0.2607, 0.8561], ["O", 0.8548, 0.207, 0.9658], ["O", 0.1721, 0.809, 0.967], ["B", 0.044, 0.8596, 0.7461], ["O", 0.8425, 0.2914, 0.7507], ["O", 0.6536, 0.8475, 0.9674], ["B", 0.4552, 0.4648, 0.7219], ["B", 0.9558, 0.2872, 0.766], ["B", 0.9659, 0.6481, 0.7161], ["O", 0.0671, 0.6714, 0.6495], ["B", 0.5041, 0.3514, 0.8507], ["O", 0.2708, 0.4524, 0.8247], ["Ta", 0.7173, 0.633, 0.6779], ["O", 0.3104, 0.6806, 0.9673], ["O", 0.2924, 0.6364, 0.6008], ["O", 0.3489, 0.158, 0.6004], ["O", 0.2493, 0.6961, 0.8322], ["O", 0.6701, 0.4713, 0.6517], ["B", 0.5695, 0.8912, 0.9535], ["B", 0.9089, 0.34, 0.9529], ["B", 0.0862, 0.7168, 0.7781], ["O", 0.5141, 0.4829, 0.5993], ["O", 0.1285, 0.1866, 0.65], ["Ta", 0.1765, 0.2, 0.7363], ["O", 0.1755, 0.5234, 0.8946], ["O", 0.6682, 0.3339, 0.9644], ["O", 0.327, 0.18, 0.966], ["O", 0.1805, 0.2119, 0.9158], ["O", 0.8359, 0.7052, 0.6001], ["Ta", 0.4293, 0.8293, 0.8462], ["O", 0.552, 0.517, 0.7001], ["O", 0.0444, 0.1468, 0.7044], ["O", 0.3754, 0.3579, 0.645], ["O", 0.0131, 0.4027, 0.8464], ["O", 0.9137, 0.773, 0.6544], ["O", 0.7832, 0.0324, 0.706], ["O", 0.9869, 0.2139, 0.8919], ["O", 0.5829, 0.8251, 0.7227], ["Ta", 0.8407, 0.3668, 0.7163], ["O", 0.508, 0.4965, 0.7485], ["Ta", 0.9997, 0.1942, 0.6243], ["O", 0.5577, 0.8519, 0.8222], ["B", 0.3917, 0.8525, 0.6759], ["O", 0.4776, 0.0176, 0.8629], ["O", 0.9827, 0.9685, 0.9671], ["B", 0.9013, 0.8377, 0.9537], ["O", 0.2975, 0.1837, 0.6801], ["O", 0.0327, 0.2374, 0.7526], ["O", 0.3115, 0.3791, 0.7169], ["O", 0.0547, 0.3921, 0.6402], ["O", 0.3559, 0.1541, 0.729], ["B", 0.9197, 0.1453, 0.7017], ["B", 0.44, 0.7524, 0.7164], ["O", 0.396, 0.7419, 0.6889], ["Ta", 0.6678, 0.3478, 0.9252], ["O", 0.6551, 0.3296, 0.5995], ["B", 0.4205, 0.4248, 0.7708], ["O", 0.7669, 0.7999, 0.7007], ["O", 0.5295, 0.8402, 0.9275], ["O", 0.6557, 0.714, 0.6495], ["O", 0.1825, 0.3338, 0.9665], ["O", 0.8525, 0.1834, 0.5989], ["O", 0.911, 0.5206, 0.8817], ["O", 0.2458, 0.5662, 0.7788], ["O", 0.6426, 0.2795, 0.7055], ["O", 0.4826, 0.3134, 0.9209], ["B", 0.2662, 0.2456, 0.6585], ["O", 0.089, 0.0016, 0.7473], ["Ta", 0.3458, 0.9904, 0.6246], ["Ta", 0.3274, 0.3295, 0.9425], ["O", 0.0045, 0.5547, 0.7275], ["O", 0.8505, 0.0168, 0.6419], ["O", 0.758, 0.5408, 0.9131]]}, "definitions": "The barrier for holes is the channel's valence edge less the insulator's, and that for electrons is the insulator's conduction edge less the channel's. By our own rule, the glass's valence edge passes over one filled level for every 20 anions, which in oxides usually puts it 0.2 to 0.7 eV under the highest, and with nitrogen can put it further. Its conduction edge passes over up to as many empty levels that are spread over fewer than ten atoms.", "notes_on_the_results": {"known_limit": "Against 12 measured cases on GaN and SiC, ten of this method's conduction edges were within about 0.8 eV, as often high as low. MgO's was about 3 eV too low, and that of an oxide of Al and Ti 1.5 eV too high. So a change in the barrier for electrons between insulators was no better than predicting none. "}, "run_times": ["r²SCAN and HSE06 on the channel's crystal (8 atoms): 8 s on 16 vCPUs (Intel Xeon).", "melt, quench and vibrations of the glass with PET-MAD, 6 runs (116 atoms): 1,143 to 2,749 s each on 4 vCPUs (AMD EPYC, Intel Xeon).", "r²SCAN relaxation of the glass in the DFT code, 6 runs (116 atoms): 215 to 746 s each on 16 vCPUs (AMD EPYC, Intel Xeon).", "levels of the glass in the DFT code, once with HSE06 and twice with dielectric-dependent PBE0, 6 runs (116 atoms): 225 to 488 s each on 16 vCPUs (AMD EPYC, Intel Xeon).", "melt and quench of the insulator on the channel with PET-MAD, 10 runs (290 atoms): 1,222 to 2,003 s each on 16 vCPUs (AMD EPYC).", "r²SCAN relaxation of the stack in the DFT code, 10 runs (386 atoms): 206 to 440 s each on 16 vCPUs (AMD EPYC, Intel Xeon)."]}